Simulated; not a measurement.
{"fragment": "Cu", "formula": "Cu", "covered_by": "Cl*, 14 in the cell, or 9.6 a nm²", "face": "θ-CuAl₂(001)", "about": "Part of a network of reactions for the thermal atomic layer deposition of CuAl2 on itself. The slab was cut from the crystal at rev-vdW-DF2's lattice (a = 6.044, c = 4.870 Å), and is 7.1 Å thick, with its lowest 55% of atoms held and Al outermost. In rev-vdW-DF2 it had the lowest surface energy of 29 endings of 9 low-index faces that aren't polar, each in its smallest cell, at chemical potentials midway between those of the film's equilibria with its two neighbouring solids. In rev-vdW-DF2's tests of this slab with Cl, CO and an adatom, a finer k-mesh than the energies' moved an energy of adsorption by up to 0.07 eV (5.8%), a wider cell (where the site was the same) by 0.02 eV (1.8%), and more held layers by 0.10 eV (8.0%), where the percentages are of those energies' mean size. The film is taken to be this form of the crystal, though it may grow in another, or be amorphous.", "method": "Plane-wave PAW DFT in our DFT code. rev-vdW-DF2 made the structures and vibrations, from starts that learned potentials proposed, and r²SCAN+rVV10, optB88-vdW and RPBE are single points on those structures. optB88-vdW is close kin to rev-vdW-DF2, so their agreement shows little. RPBE has no dispersion, so it binds large fragments too weakly, to the slab and to each other. A star marks what is adsorbed. Energies are electronic, with no zero-point energy unless they say so. PET-MAD ran with D3 dispersion. The slab is Al64Cu24, with its lowest 48 atoms held, in a cell of 1.46 nm² by 25 Å, with a dipole correction. Its k-mesh is 3×3 for structures and 3×3 for energies, which are extrapolated from a Gaussian smearing of 0.2 eV. Each energy had a search for lower electronic states. rev-vdW-DF2's also tested for a magnet, and the other methods have spin only where it found one. In a bond or a structure the slab's atoms are marked (s) and the layer's (l), and z is from the slab's highest atom under the layer alone. Atoms count as bonded within 1.22 times the sum of their covalent radii plus 0.1 Å, and hollows of different stacking aren't told apart. Wavenumbers are with the slab held still, so by the reduced mass the stretch of a bond to one of its atoms is too low, by up to about half where that atom is much the lighter. The layer is held still too, so the stretch of a heavy atom's bond to one of its light atoms can be several times too low. The layer's copies are spectators, and whatever the equation names is added to them. Every structure has that same count, which stay whole on the slab but are arranged anew, and its energy is taken against the layer alone, as its own search arranged it, which needn't be the lowest way. What is added can squeeze the spectators into the rest of a small cell, which can cost more than on a wide face at this coverage. Only a metal atom that is added, bare or in a complex, may bond to spectators, and not if one of its ligands is their like. Any other bond to one counts as another species, and so as another step. Whether such a layer would form, or last at a process's temperature, isn't tested here.", "the_layer_alone_in_rev-vdW-DF2": {"copies_by_their_bonds": {"Cl to 2 Al": 8, "Cl to 1 Al": 5, "Cl to 3 Al": 1}, "it_rebuilds_the_face": "It moves atoms of the slab by up to about 1.7 Å."}, "known_errors": ["Against 9 binding energies of H, O and small molecules on Ru, Rh and Ir, derived from measurements, the mean absolute error was 0.33 eV (29% of the mean size) in rev-vdW-DF2, 0.49 (43%) in r²SCAN+rVV10, 0.33 (29%) in optB88-vdW and 0.29 (25%) in RPBE. In rev-vdW-DF2, all of them were too strong. RPBE's error is mostly that of NH₃ and two alkanes, which it binds too weakly or not at all. In rev-vdW-DF2, 7 differences between them of over 0.2 eV (0.61 on average) were 25% off, and 100% had the right sign. So rev-vdW-DF2 missed our pass mark (0.2 eV and 25%, with differences under 50% off and 85% right in sign). Trends between faces are barely tested. No measured case had a halogen, a precursor or a large ligand, or was on Mo or a compound.", "That check is of clean faces. Among spectators only two values were checked, water's binding among O on Ru and CO's barrier to burning among O on Rh (with 0.44 of a layer, against the measured 0.5), and the mean absolute error was 0.18 eV (20% of the mean size) in rev-vdW-DF2, 0.33 (37%) in r²SCAN+rVV10, 0.18 (21%) in optB88-vdW and 0.27 (30%) in RPBE. These are too few for a pass.", "A lower arrangement may exist. A fragment that is no step's reactant has seldom had such a start.", "Of 161 random states and tops on covered faces, a search twice as long from another seed found one lower by over 0.1 eV for 29 (18%), by 1.12 eV at most, and only a higher one for 25. It found one for 1 of the 2 that had none.", "In 14 random cases with no spin in the narrower cells, VASP's r²SCAN+rVV10 gave the saddles' heights over their two ends within 0.008 eV of this program's on average (1.0% of their mean size), and 0.04 eV at worst."], "search": "The learned potential PET-MAD relaxed 64 starts, and then 32 changes to the lowest. Some were set aside, as one of the slab's atoms left its site (12 starts). Another learned potential relaxed the lowest again. DFT relaxed 4 of the proposed structures.", "reaction": "Cu(solid) → Cu*", "its_energy_eV": {"covered": {"r²SCAN+rVV10": -0.41, "optB88-vdW": -0.18, "RPBE": -0.27, "signs": "agree"}, "clean": {"rev-vdW-DF2": 0.4, "r²SCAN+rVV10": 0.4, "optB88-vdW": 0.36, "RPBE": 0.32}}, "rise_from_the_clean_face_eV": {"r²SCAN+rVV10": -0.81, "optB88-vdW": -0.55, "RPBE": -0.6, "signs": "agree"}, "in_rev-vdW-DF2": {"bonded": "Cu to 7 Al and 2 Cu", "bonded_on_the_clean_face": "Cu to 4 Al and 2 Cu", "bonds_to_the_slab_Å": {"Cu1–Al(s)": [2.44, 2.47, 2.56, 2.6, 2.68, 2.69, 2.99], "Cu1–Cu(s)": [2.53, 2.71]}, "bader_charge_e": -1.37, "work_function_eV": {"the_layer_alone": 5.63, "with_it": 5.66}, "wavenumbers_cm-1": "118 162 184", "to_the_nearest_spectators_Å": ["Cu1–Cl(l) 3.69", "Cu1–Cl(l) 3.92", "Cu1–Cl(l) 3.93"], "structure_Å": "Cu1 0.00 0.00 -1.46; Al(s) 0.27 -1.66 -3.55; Al(s) 1.39 1.29 -3.36; Al(s) -1.67 0.24 -3.44; Cu(s) 2.45 -0.82 -2.27; Cu(s) -0.68 2.31 -2.23; Al(s) -2.61 1.37 -0.96; Al(s) -1.78 -1.76 -0.93; Al(s) 0.05 0.66 0.91; Al(s) 0.94 -2.18 -0.92; Cl(l) -2.16 1.17 1.30; Cl(l) -1.78 -2.28 1.18; Cl(l) 0.68 2.89 1.12"}, "doubts": ["Some of these results are doubtful; see the notes after them."], "notes_on_the_results": {"doubts": ["Cu*, with the layer, moves an atom of the slab by about 2.23 Å, so it doesn't simply lie on the face as that was cut.", "Cu* has an atom of Cu sunk below the slab's outer ones. Sites under a face weren't sought, so another face's or fragment's may have been missed.", "In rev-vdW-DF2 1 of 4 starts of Cu* didn't stay as they were. The lowest of those moved an atom of the surface by 2.4 Å, 0.12 eV above the given state.", "Cu* on the clean face moves distant atoms of the slab by up to 0.63 Å, so its energy may include a change of the face itself."]}, "run_times": ["a search for a fragment's layers with the learned potential PET-MAD (108 atoms): 1,717 s on 16 vCPUs (AMD EPYC).", "anneals by molecular dynamics, and relaxations with a learned potential, and not DFT (102 atoms): 121 s on one shared H100.", "relaxations with a learned potential, and not DFT, 2 runs (102 to 103 atoms): 1 to 2 s each on one shared H100.", "rev-vdW-DF2 relaxation of a slab in our DFT code, 5 runs (102 atoms): 93 to 196 s each on 16 vCPUs (AMD EPYC).", "rev-vdW-DF2 single point on a slab in our DFT code, with a search for lower electronic states, 6 runs (102 to 103 atoms): 37 to 1,235 s each on 16 vCPUs (AMD EPYC, Intel Xeon).", "a search for a fragment's poses with the learned potential PET-MAD (89 atoms): 110 s on 16 vCPUs (AMD EPYC).", "a search for a fragment's poses among spectators with the learned potential PET-MAD (103 atoms): 450 s on 16 vCPUs (AMD EPYC).", "rev-vdW-DF2 relaxation of a slab in our DFT code, 4 runs (103 atoms): 154 to 460 s each on 32 vCPUs (AMD EPYC, Intel Xeon).", "r²SCAN+rVV10 single point on a slab in our DFT code, with a search for lower electronic states, 3 runs (102 to 103 atoms): 159 to 215 s each on 16 vCPUs (AMD EPYC, Intel Xeon).", "optB88-vdW single point on a slab in our DFT code, with a search for lower electronic states, 3 runs (102 to 103 atoms): 53 to 127 s each on 16 vCPUs (AMD EPYC, Intel Xeon).", "RPBE single point on a slab in our DFT code, with a search for lower electronic states, 3 runs (102 to 103 atoms): 51 to 74 s each on 16 vCPUs (AMD EPYC).", "rev-vdW-DF2 force constants of an adsorbate by finite differences in our DFT code (103 atoms): 499 s on 16 vCPUs (Intel Xeon)."]}